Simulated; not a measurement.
{"formula": "CuBSe2", "space_group": "Pna2_1", "property": "dielectric response", "method": {"name": "r²SCAN perturbation theory, at 0 K", "program": "dft", "known_error": "In our tests against measurements, in r²SCAN, electronic permittivities over 5, in transition metals' compounds, were typically 16% too high (12 crystals), and static ones under 20 in those compounds were 13% off (10, mostly measured at room temperature)."}, "notes": ["Our six compounds of Cu had electronic permittivities 15 to 38% too high.", "The indices and the reflectance, at normal incidence, hold well below the gap and above the vibrations, and the polarisability is by Clausius and Mossotti's relation. A single permittivity is a mean over directions, and the single index and the reflectance follow from the mean electronic permittivity. The principal indices are listed lowest first, and the birefringence is their spread.", "Tensors have x along a and y in the plane of a and b, and a Born tensor is that of the atom at its site's listed position, with a row for each direction of the field. An element's sites are numbered in the structure's order.", "The listed frequencies are harmonic, at Γ and transverse, with each degenerate set given once. Stability away from Γ wasn't calculated.", "The static permittivity is for a cell that keeps its shape, so it leaves out any part from a piezoelectric strain.", "The remaining notes are on the crystal's structure and ground state.", "r²SCAN puts Cu's and Ag's filled d levels too high, so such a compound's gap is typically 0.6 to 1.1 eV too narrow, and can close."], "caution": "Some of these results are doubtful; see the notes after them.", "structure": {"cell": {"a": 6.137, "b": 7.381, "c": 5.986}, "sites": [["Cu", "4a", 0.0876, 0.1257, 0], ["B", "4a", 0.0647, 0.6266, 0.0084], ["Se", "4a", 0.0577, 0.6044, 0.6558], ["Se", "4a", 0.1072, 0.144, 0.607]], "relaxed_in": "r²SCAN", "starting_structure": "a calculated one from the Alexandria database"}, "values": {"static_permittivity": 9.57, "electronic_permittivity": 8.64, "ionic_permittivity": 0.93, "refractive_index": 2.94, "principal_refractive_indices": [2.882, 2.95, 2.984], "birefringence": 0.102, "reflectance_below_the_gap": 0.242, "electronic_polarisability_Å3_per_formula_unit": 11.6, "static_permittivity_tensor": [[9.62, 0, 0], [0, 9.25, 0], [0, 0, 9.85]], "electronic_permittivity_tensor": [[8.7, 0, 0], [0, 8.31, 0], [0, 0, 8.9]], "born_charges_e": [{"site": "Cu", "mean": 0.61, "tensor": [[0.55, 0.04, 0.07], [0.17, 0.66, 0.03], [-0.02, -0.11, 0.62]]}, {"site": "B", "mean": 1.55, "tensor": [[1.55, -0.13, 0.04], [0.1, 1.48, 0.27], [-0.03, 0.03, 1.61]]}, {"site": "Se1", "mean": -1.08, "tensor": [[-0.72, -0.16, -0.15], [-0.25, -1.1, -0.52], [-0.11, -0.44, -1.42]]}, {"site": "Se2", "mean": -1.08, "tensor": [[-1.38, 0.36, 0.13], [0.36, -1.04, 0.12], [0.04, 0.06, -0.81]]}], "infrared_active_frequencies_cm-1": [73, 78, 84, 90, 104, 119, 143, 144, 160, 166, 173, 191, 197, 204, 206, 213, 218, 223, 229, 230, 237, 239, 246, 252, 470, 495, 514, 534, 537, 547, 551, 608, 616], "permittivity_that_each_adds": [0.01, 0.0, 0.0, 0.07, 0.01, 0.01, 0.01, 0.02, 0.06, 0.05, 0.0, 0.0, 0.0, 0.0, 0.01, 0.0, 0.0, 0.0, 0.01, 0.0, 0.01, 0.0, 0.0, 0.0, 0.04, 0.21, 0.1, 0.03, 0.14, 0.02, 0.0, 0.0, 0.11], "other_optical_frequencies_cm-1": [73, 101, 108, 154, 172, 194, 228, 233, 241, 512, 551, 592], "highest_polar_longitudinal_frequency_cm-1": 629}, "ground_state": {"method": "r²SCAN", "program": "dft", "energy_above_hull_meV_per_atom": 44, "magnetic_order": "none"}, "notes_on_the_results": {"notes": ["The k-mesh may be coarse for the vibrations. It wasn't refined further, since a small error in their forces would change the static permittivity by under 4%.", "Of the 0.93 that the ions add to the mean permittivity, 0.21 comes from the vibration at 495 cm⁻¹ (kinetic energy 90% B and 10% Se), 0.14 from that at 537 cm⁻¹ (93% B) and 0.11 from that at 616 cm⁻¹ (94% B). The polar vibrations' mean frequency, weighted by what each adds and taken over inverse squares, is 226 cm⁻¹. That leaves out those under 90 cm⁻¹, which together add only 0.01.", "The lowest optical vibration's kinetic energy is 58% Cu and 41% Se, and the highest one's 94% B."]}, "run_times": {"this_property": ["r²SCAN DFPT Γ-point phonons, permittivity and Born charges with their ground state (16 atoms, 72 k-points, further k-points of its own for the field's response): 2.1 min on 16 vCPUs (AMD EPYC)."]}}